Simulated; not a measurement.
{"series": "on hydroxylated β-Ga₂O₃(010), with 5.8 terminal OH and 5.8 bridging OH per nm²: first GaL₃ binds at O–H and loses L as HL; and in this step H₂O₂ puts one oxygen into the grafted atom's bond to L", "what_changes": "the ligand L", "about": "These values are gathered from the members' own records, and the series may have further members that aren't given here. A pair of members is compared in the methods that have both. The methods disagree on it if two put it in opposite orders, each by more than any stated margin, and it's otherwise too close to tell if one is within that margin. Signs are counted likewise. A percentage is null where the mean size is within the margin. Agreement between methods doesn't show that they're right.", "quantities": [{"quantity": "the barrier from the lowest earlier minimum on the surface to the saddle, in eV", "methods_and_checks": ["Plane-wave PAW DFT on slabs in the DFT code, with no zero-point terms. A learned potential proposed the structures, r²SCAN+rVV10 converged them, and any other method is a single point on those. This sort of step hasn't been checked against measurements. Where 17 of our saddles' energies from the gas were set against experiments, mostly for small molecules on silicon and metals, r²SCAN+rVV10 was off by 0.38 eV on average (70% of their mean size), and too low in 16. On the same structures the error was 0.30 eV (55%) in rev-vdW-DF2, 0.28 eV (51%) in RPBE. RPBE has no dispersion term, so can put a state that dispersion binds, as it does a large adsorbed molecule, far too high. The methods' agreement is therefore also counted without it."], "members": [{"member": "Et", "note": "Its own record lists a doubt. It counts from the gas bound at another site.", "r²SCAN+rVV10": 1.22, "HSE06-D3(BJ)": 1.74, "rev-vdW-DF2": 1.06, "RPBE": 1.04, "ωB97M-V": 2.06}, {"member": "Me", "r²SCAN+rVV10": 0.92, "HSE06-D3(BJ)": 1.46, "rev-vdW-DF2": 0.83, "RPBE": 1.04, "ωB97M-V": 1.7}], "agreement": {"margin": 0.03, "all methods but RPBE": {"on_each_member's_sign": {"agree": 2, "disagree": 0}, "on_each_pair's_order": {"agree": 1, "disagree": 0}}, "all methods": {"on_each_member's_sign": {"agree": 2, "disagree": 0}, "on_each_pair's_order": {"agree": 0, "disagree": 0, "too_close_to_tell": 1}}, "HSE06-D3(BJ) against r²SCAN+rVV10": {"on_each_member's_sign": {"agree": 2, "disagree": 0}, "on_each_pair's_order": {"agree": 1, "disagree": 0}, "mean_difference": 0.53, "mean_absolute_difference_as_percent_of_the_mean_size": 49.5, "mean_absolute_difference_in_changes_between_members_as_percent_of_their_mean_size": 6.7}, "rev-vdW-DF2 against r²SCAN+rVV10": {"on_each_member's_sign": {"agree": 2, "disagree": 0}, "on_each_pair's_order": {"agree": 1, "disagree": 0}, "mean_difference": -0.125, "mean_absolute_difference_as_percent_of_the_mean_size": 11.7, "mean_absolute_difference_in_changes_between_members_as_percent_of_their_mean_size": 23.3}, "ωB97M-V against r²SCAN+rVV10": {"on_each_member's_sign": {"agree": 2, "disagree": 0}, "on_each_pair's_order": {"agree": 1, "disagree": 0}, "mean_difference": 0.81, "mean_absolute_difference_as_percent_of_the_mean_size": 75.7, "mean_absolute_difference_in_changes_between_members_as_percent_of_their_mean_size": 20.0}, "RPBE against r²SCAN+rVV10": {"on_each_member's_sign": {"agree": 2, "disagree": 0}, "on_each_pair's_order": {"agree": 0, "disagree": 0, "too_close_to_tell": 1}, "mean_difference": -0.03, "mean_absolute_difference_as_percent_of_the_mean_size": 14.0, "mean_absolute_difference_in_changes_between_members_as_percent_of_their_mean_size": 100.0}}}, {"quantity": "the largest rise on the whole way from the reactants to the products, any desorption included, in eV", "methods_and_checks": ["Plane-wave PAW DFT on slabs in the DFT code, with no zero-point terms. A learned potential proposed the structures, r²SCAN+rVV10 converged them, and any other method is a single point on those. This sort of step hasn't been checked against measurements. Where 17 of our saddles' energies from the gas were set against experiments, mostly for small molecules on silicon and metals, r²SCAN+rVV10 was off by 0.38 eV on average (70% of their mean size), and too low in 16. On the same structures the error was 0.30 eV (55%) in rev-vdW-DF2, 0.28 eV (51%) in RPBE. RPBE has no dispersion term, so can put a state that dispersion binds, as it does a large adsorbed molecule, far too high. The methods' agreement is therefore also counted without it."], "members": [{"member": "Et", "note": "Its own record lists a doubt. It counts from the gas bound at another site.", "r²SCAN+rVV10": 1.22, "HSE06-D3(BJ)": 1.74, "rev-vdW-DF2": 1.06, "RPBE": 1.04, "ωB97M-V": 2.06}, {"member": "Me", "r²SCAN+rVV10": 0.92, "HSE06-D3(BJ)": 1.46, "rev-vdW-DF2": 0.83, "RPBE": 1.04, "ωB97M-V": 1.7}], "agreement": {"margin": 0.03, "all methods but RPBE": {"on_each_member's_sign": {"agree": 2, "disagree": 0}, "on_each_pair's_order": {"agree": 1, "disagree": 0}}, "all methods": {"on_each_member's_sign": {"agree": 2, "disagree": 0}, "on_each_pair's_order": {"agree": 0, "disagree": 0, "too_close_to_tell": 1}}, "HSE06-D3(BJ) against r²SCAN+rVV10": {"on_each_member's_sign": {"agree": 2, "disagree": 0}, "on_each_pair's_order": {"agree": 1, "disagree": 0}, "mean_difference": 0.53, "mean_absolute_difference_as_percent_of_the_mean_size": 49.5, "mean_absolute_difference_in_changes_between_members_as_percent_of_their_mean_size": 6.7}, "rev-vdW-DF2 against r²SCAN+rVV10": {"on_each_member's_sign": {"agree": 2, "disagree": 0}, "on_each_pair's_order": {"agree": 1, "disagree": 0}, "mean_difference": -0.125, "mean_absolute_difference_as_percent_of_the_mean_size": 11.7, "mean_absolute_difference_in_changes_between_members_as_percent_of_their_mean_size": 23.3}, "ωB97M-V against r²SCAN+rVV10": {"on_each_member's_sign": {"agree": 2, "disagree": 0}, "on_each_pair's_order": {"agree": 1, "disagree": 0}, "mean_difference": 0.81, "mean_absolute_difference_as_percent_of_the_mean_size": 75.7, "mean_absolute_difference_in_changes_between_members_as_percent_of_their_mean_size": 20.0}, "RPBE against r²SCAN+rVV10": {"on_each_member's_sign": {"agree": 2, "disagree": 0}, "on_each_pair's_order": {"agree": 0, "disagree": 0, "too_close_to_tell": 1}, "mean_difference": -0.03, "mean_absolute_difference_as_percent_of_the_mean_size": 14.0, "mean_absolute_difference_in_changes_between_members_as_percent_of_their_mean_size": 100.0}}}, {"quantity": "the saddle's energy from the gas, in eV", "methods_and_checks": ["Plane-wave PAW DFT on slabs in the DFT code, with no zero-point terms. A learned potential proposed the structures, r²SCAN+rVV10 converged them, and any other method is a single point on those. This sort of step hasn't been checked against measurements. Where 17 of our saddles' energies from the gas were set against experiments, mostly for small molecules on silicon and metals, r²SCAN+rVV10 was off by 0.38 eV on average (70% of their mean size), and too low in 16. On the same structures the error was 0.30 eV (55%) in rev-vdW-DF2, 0.28 eV (51%) in RPBE. RPBE has no dispersion term, so can put a state that dispersion binds, as it does a large adsorbed molecule, far too high. The methods' agreement is therefore also counted without it."], "members": [{"member": "Et", "note": "Its own record lists a doubt.", "r²SCAN+rVV10": 0.01, "HSE06-D3(BJ)": 0.76, "rev-vdW-DF2": 0.09, "RPBE": 0.86, "ωB97M-V": 0.94}, {"member": "Me", "r²SCAN+rVV10": -0.15, "HSE06-D3(BJ)": 0.58, "rev-vdW-DF2": -0.04, "RPBE": 0.88, "ωB97M-V": 0.7}], "agreement": {"margin": 0.03, "all methods but RPBE": {"on_each_member's_sign": {"agree": 0, "disagree": 1, "too_close_to_tell": 1}, "on_each_pair's_order": {"agree": 1, "disagree": 0}}, "all methods": {"on_each_member's_sign": {"agree": 0, "disagree": 1, "too_close_to_tell": 1}, "on_each_pair's_order": {"agree": 0, "disagree": 0, "too_close_to_tell": 1}}, "HSE06-D3(BJ) against r²SCAN+rVV10": {"on_each_member's_sign": {"agree": 0, "disagree": 1, "too_close_to_tell": 1}, "on_each_pair's_order": {"agree": 1, "disagree": 0}, "mean_difference": 0.74, "mean_absolute_difference_as_percent_of_the_mean_size": 925.0, "mean_absolute_difference_in_changes_between_members_as_percent_of_their_mean_size": 12.5}, "rev-vdW-DF2 against r²SCAN+rVV10": {"on_each_member's_sign": {"agree": 1, "disagree": 0, "too_close_to_tell": 1}, "on_each_pair's_order": {"agree": 1, "disagree": 0}, "mean_difference": 0.095, "mean_absolute_difference_as_percent_of_the_mean_size": 118.8, "mean_absolute_difference_in_changes_between_members_as_percent_of_their_mean_size": 18.7}, "ωB97M-V against r²SCAN+rVV10": {"on_each_member's_sign": {"agree": 0, "disagree": 1, "too_close_to_tell": 1}, "on_each_pair's_order": {"agree": 1, "disagree": 0}, "mean_difference": 0.89, "mean_absolute_difference_as_percent_of_the_mean_size": 1112.5, "mean_absolute_difference_in_changes_between_members_as_percent_of_their_mean_size": 50.0}, "RPBE against r²SCAN+rVV10": {"on_each_member's_sign": {"agree": 0, "disagree": 1, "too_close_to_tell": 1}, "on_each_pair's_order": {"agree": 0, "disagree": 0, "too_close_to_tell": 1}, "mean_difference": 0.94, "mean_absolute_difference_as_percent_of_the_mean_size": 1175.0, "mean_absolute_difference_in_changes_between_members_as_percent_of_their_mean_size": 112.5}}}, {"quantity": "the adsorption energy, in eV", "methods_and_checks": ["Plane-wave PAW DFT on slabs in the DFT code, with no zero-point terms. A learned potential proposed the structures, r²SCAN+rVV10 converged them, and any other method is a single point on those. This sort of step hasn't been checked against measurements. Where 17 of our saddles' energies from the gas were set against experiments, mostly for small molecules on silicon and metals, r²SCAN+rVV10 was off by 0.38 eV on average (70% of their mean size), and too low in 16. On the same structures the error was 0.30 eV (55%) in rev-vdW-DF2, 0.28 eV (51%) in RPBE. RPBE has no dispersion term, so can put a state that dispersion binds, as it does a large adsorbed molecule, far too high. The methods' agreement is therefore also counted without it."], "members": [{"member": "Et", "note": "Its own record lists a doubt.", "r²SCAN+rVV10": -1.21, "HSE06-D3(BJ)": -0.97, "rev-vdW-DF2": -0.98, "RPBE": -0.18, "ωB97M-V": -1.12}, {"member": "Me", "r²SCAN+rVV10": -1.07, "HSE06-D3(BJ)": -0.88, "rev-vdW-DF2": -0.87, "RPBE": -0.16, "ωB97M-V": -1.0}], "agreement": {"margin": 0.03, "all methods but RPBE": {"on_each_member's_sign": {"agree": 2, "disagree": 0}, "on_each_pair's_order": {"agree": 1, "disagree": 0}}, "all methods": {"on_each_member's_sign": {"agree": 2, "disagree": 0}, "on_each_pair's_order": {"agree": 0, "disagree": 0, "too_close_to_tell": 1}}, "HSE06-D3(BJ) against r²SCAN+rVV10": {"on_each_member's_sign": {"agree": 2, "disagree": 0}, "on_each_pair's_order": {"agree": 1, "disagree": 0}, "mean_difference": 0.215, "mean_absolute_difference_as_percent_of_the_mean_size": 18.9, "mean_absolute_difference_in_changes_between_members_as_percent_of_their_mean_size": 35.7}, "rev-vdW-DF2 against r²SCAN+rVV10": {"on_each_member's_sign": {"agree": 2, "disagree": 0}, "on_each_pair's_order": {"agree": 1, "disagree": 0}, "mean_difference": 0.215, "mean_absolute_difference_as_percent_of_the_mean_size": 18.9, "mean_absolute_difference_in_changes_between_members_as_percent_of_their_mean_size": 21.4}, "ωB97M-V against r²SCAN+rVV10": {"on_each_member's_sign": {"agree": 2, "disagree": 0}, "on_each_pair's_order": {"agree": 1, "disagree": 0}, "mean_difference": 0.08, "mean_absolute_difference_as_percent_of_the_mean_size": 7.0, "mean_absolute_difference_in_changes_between_members_as_percent_of_their_mean_size": 14.3}, "RPBE against r²SCAN+rVV10": {"on_each_member's_sign": {"agree": 2, "disagree": 0}, "on_each_pair's_order": {"agree": 0, "disagree": 0, "too_close_to_tell": 1}, "mean_difference": 0.97, "mean_absolute_difference_as_percent_of_the_mean_size": 85.1, "mean_absolute_difference_in_changes_between_members_as_percent_of_their_mean_size": 85.7}}}, {"quantity": "the reaction energy, in eV", "methods_and_checks": ["Plane-wave PAW DFT on slabs in the DFT code, with no zero-point terms. A learned potential proposed the structures, r²SCAN+rVV10 converged them, and any other method is a single point on those. This sort of step hasn't been checked against measurements. Where 17 of our saddles' energies from the gas were set against experiments, mostly for small molecules on silicon and metals, r²SCAN+rVV10 was off by 0.38 eV on average (70% of their mean size), and too low in 16. On the same structures the error was 0.30 eV (55%) in rev-vdW-DF2, 0.28 eV (51%) in RPBE. RPBE has no dispersion term, so can put a state that dispersion binds, as it does a large adsorbed molecule, far too high. The methods' agreement is therefore also counted without it."], "members": [{"member": "Et", "note": "Its own record lists a doubt.", "r²SCAN+rVV10": -4.46, "HSE06-D3(BJ)": -4.32, "rev-vdW-DF2": -4.17, "RPBE": -3.74, "ωB97M-V": -4.5}, {"member": "Me", "r²SCAN+rVV10": -4.19, "HSE06-D3(BJ)": -4.07, "rev-vdW-DF2": -3.94, "RPBE": -3.57, "ωB97M-V": -4.24}], "agreement": {"margin": 0.03, "all methods but RPBE": {"on_each_member's_sign": {"agree": 2, "disagree": 0}, "on_each_pair's_order": {"agree": 1, "disagree": 0}}, "all methods": {"on_each_member's_sign": {"agree": 2, "disagree": 0}, "on_each_pair's_order": {"agree": 1, "disagree": 0}}, "HSE06-D3(BJ) against r²SCAN+rVV10": {"on_each_member's_sign": {"agree": 2, "disagree": 0}, "on_each_pair's_order": {"agree": 1, "disagree": 0}, "mean_difference": 0.13, "mean_absolute_difference_as_percent_of_the_mean_size": 3.0, "mean_absolute_difference_in_changes_between_members_as_percent_of_their_mean_size": 7.4}, "rev-vdW-DF2 against r²SCAN+rVV10": {"on_each_member's_sign": {"agree": 2, "disagree": 0}, "on_each_pair's_order": {"agree": 1, "disagree": 0}, "mean_difference": 0.27, "mean_absolute_difference_as_percent_of_the_mean_size": 6.2, "mean_absolute_difference_in_changes_between_members_as_percent_of_their_mean_size": 14.8}, "ωB97M-V against r²SCAN+rVV10": {"on_each_member's_sign": {"agree": 2, "disagree": 0}, "on_each_pair's_order": {"agree": 1, "disagree": 0}, "mean_difference": -0.045, "mean_absolute_difference_as_percent_of_the_mean_size": 1.0, "mean_absolute_difference_in_changes_between_members_as_percent_of_their_mean_size": 3.7}, "RPBE against r²SCAN+rVV10": {"on_each_member's_sign": {"agree": 2, "disagree": 0}, "on_each_pair's_order": {"agree": 1, "disagree": 0}, "mean_difference": 0.67, "mean_absolute_difference_as_percent_of_the_mean_size": 15.5, "mean_absolute_difference_in_changes_between_members_as_percent_of_their_mean_size": 37.0}}}]}